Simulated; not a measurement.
{"series": "Guests making the same hops into vacancies of amorphous Ir₄₅Ta₅₅, in which only the guest changes", "guest": "Ag", "host": "amorphous Ir₄₅Ta₅₅", "what": "One Ag atom on a site of Ir or Ta, hopping into a vacancy of that site's element beside it. A real glass needn't diffuse by vacancies, which can close up, above all when it's warm.", "method": "Plane-wave PAW DFT in our DFT code, in neutral cells at the host's own lattice, with a Gaussian smearing of 0.1 eV and no vibrational terms. r²SCAN relaxed the atoms to about 0.025 eV/Å, and ran climbing-image elastic bands to 0.06, at the one k-point (¼, ¼, ¼) and without the program's default test that a top has only one unstable direction. Its energies are single points with a search for lower electronic states, on a shifted 2×2×2 mesh, with a smooth cutoff centred on 570 eV, and are extrapolated to no smearing. PBEsol and RPBE have the same structures, scaled to the host's volume in that functional, with no relaxation or search of their own, so a very low barrier can come out negative. They start from r²SCAN's state, or for a foreign guest from V to Ni afresh, with a moment on it.", "search": "The learned potential PET-MAD-S 1.6 tried 24 random vacancies, each with up to three of its nearest like atoms. 20 stayed open at both ends of a hop with a barrier, and each took its easiest such hop. r²SCAN ran 12 of them for the host's own atom, and these are among those that it confirmed. So they aren't a fair sample of all its sites, and probably favour that atom over a guest. A guest starts from that atom's band. The potential also relaxed three bowed paths for it, and r²SCAN ran the lowest that went another way, if that was about as low. Other neighbours' hops, and the vacancy's way back round the guest, weren't tried.", "definitions": "The substitution energy is that of exchanging a host atom for the guest, with both elements as reservoirs. It and the binding count from any lower state to which the host relaxed once its atom was put back (host_settled_by_eV). A vacancy's formation energy is against its own element too. The binding is positive where the guest makes the vacancy cheaper to form. The barrier is the path's top over its start. The activation over the host's own atom is the guest's barrier, less that atom's on the same hop and less the binding. An element's reference is its crystal, relaxed in each functional: face-centred cubic Ag; face-centred cubic Ir; body-centred cubic Ta. A rate is (kT/h) exp(−barrier/kT), with that prefactor assumed, for a guest that is already at the start. It ignores the hop back, and so is no rate of diffusion. Neighbours lie within 0.45 Å of the sum of the two covalent radii. Charges and volumes are Bader's, and are null where the program warned of unstable basins at or beside the guest, and for Be, whose charges proved erratic. Moments are Hirshfeld's, and in a host that is otherwise no magnet a small one on the cell alone may be an artefact. atoms_near lists those within 3.6 Å of the guest, by their x, y and z from it in Å. band is at the one k-point, and gives each image's distance of the guest from its start in Å, and its energy in eV. Of the other bands, an unfinished one was usually stopped as too high, so its top is no saddle, and one to no well ends under 0.05 eV below its top. band's_warnings are the program's own codes. estimated_change_at_a_relaxed_volume_eV comes from the pressures and the bulk modulus, and isn't included in any value.", "lab_check": "This missed its check. In 14 cases in glasses of metals alone, changes between guests in the main method's mean activation over the host's own atom were set against those in measured activation energies of diffusion (Hahn et al., 1987; Dörner and Mehrer, 1991; Sharma et al., 1994; Faupel et al., 2003). They were off by a mean of 0.28 eV, or 99% of their measured size, and 3 of the 6 over 0.3 eV had the right sign. No barrier, binding, substitution energy or vacancy's energy was checked by itself.", "known_errors": "Sites differ, and one guest's barriers in one host scatter by a median 60% of their mean. A missed path leaves a barrier too high. Twice as many bowed paths from another seed moved 48 barriers by a mean of 0.000 eV (0.0% of their mean size). Going from the one k-point to the mesh moved 1309 barriers of voids and vacancies by a mean of 0.05 eV (5% of their mean size), and a 3×3×3 mesh then moved 16 voids' barriers by a mean of 0.02 eV (1% of their mean size). VASP's r²SCAN, on the same structures, differed from 23 barriers by a mean of 0.005 eV (0.5% of their mean size). The test of a top's order left 13 voids' barriers unchanged, 12 of them in metallic glasses. Three more, in trial cells of nitrides, gave no comparison, as the repeat found a lower start. No larger cell was tried.", "the_host": {"cells": "3 periodic cells with no surface, chosen from four or five for a low energy and no strong Bragg peak, though so small a cell can be partly ordered or demixed. Learned potentials quenched them from the melt (NEP89, under 1 GPa, at about 40 and 100 K/ps; PET-MAD-S 1.6 at about 70 K/ps). The learned PET-MAD-S 1.6 annealed each briefly and kept whichever of 630 or more local disturbances, swaps of unlike atoms among them, lowered it, and r²SCAN relaxed it to about zero stress. Such a glass can still settle further, and a deposited film can be more porous, less pure or crystalline.", "atoms_in_a_cell": {"Ir": 45, "Ta": 55}, "in_r²SCAN_without_spin": {"density_g_cm3": 18.39, "one_cell's_rough_bulk_modulus_GPa": 260, "states_at_the_Fermi_level_per_eV_and_atom": 0.63, "mean_Bader_charges_e": {"Ir": -1.43, "Ta": 1.17}}}, "over_the_hops": {"on_Ir_sites": {"substitution_energy_eV": {"count": 2, "mean": {"r²SCAN": 2.01, "PBEsol": 1.74, "RPBE": 1.91}, "r²SCAN's_range": [1.93, 2.09], "r²SCAN's_standard_error": 0.08, "methods'_agreement_beyond_0.05_eV": {"on_each_member's_sign": {"agree": 2, "disagree": 0}, "on_each_pair's_order": {"agree": 1, "disagree": 0}}}, "binding_to_the_vacancy_eV": {"count": 2, "mean": {"r²SCAN": 0.01, "PBEsol": 0.01, "RPBE": 0.03}, "r²SCAN's_range": [-0.06, 0.08], "r²SCAN's_standard_error": 0.07, "methods'_agreement_beyond_0.05_eV": {"on_each_member's_sign": {"agree": 1, "disagree": 0, "too_close_to_tell": 1}, "on_each_pair's_order": {"agree": 1, "disagree": 0}}}, "barrier_eV": {"count": 2, "mean": {"r²SCAN": 0.71, "PBEsol": 0.79, "RPBE": 0.61}, "r²SCAN's_range": [0.48, 0.94], "r²SCAN's_standard_error": 0.23, "methods'_agreement_beyond_0.05_eV": {"on_each_member's_sign": {"agree": 2, "disagree": 0}, "on_each_pair's_order": {"agree": 1, "disagree": 0}}}, "activation_over_the_host's_own_atom_eV": {"count": 2, "mean": {"r²SCAN": -0.36, "PBEsol": -0.36, "RPBE": -0.4}, "r²SCAN's_range": [-0.41, -0.32], "r²SCAN's_standard_error": 0.05, "methods'_agreement_beyond_0.05_eV": {"on_each_member's_sign": {"agree": 2, "disagree": 0}, "on_each_pair's_order": {"agree": 1, "disagree": 0}}}}, "on_Ta_sites": {"substitution_energy_eV": {"count": 2, "mean": {"r²SCAN": 1.74, "PBEsol": 1.47, "RPBE": 1.67}, "r²SCAN's_range": [1.42, 2.06], "r²SCAN's_standard_error": 0.32, "methods'_agreement_beyond_0.05_eV": {"on_each_member's_sign": {"agree": 2, "disagree": 0}, "on_each_pair's_order": {"agree": 1, "disagree": 0}}}, "binding_to_the_vacancy_eV": null, "barrier_eV": null, "activation_over_the_host's_own_atom_eV": null}}, "hops": [{"hop": 1, "cell": 1, "between_sites_of": "Ta", "no_barrier": "From both sites the guest relaxed to within 1 Å of one place, so it makes no hop between them.", "no_binding": "The guest's places with and without the vacancy are 2.1 Å apart, so the difference between two sites would count as binding.", "doubts": ["At the start, the guest lies over 1 Å from its place in the hop of the host's own atom."], "substitution_energy_eV": {"r²SCAN": 1.42, "PBEsol": 1.2, "RPBE": 1.38}, "barrier_of_the_host's_own_atom_eV": {"r²SCAN": 0.3, "PBEsol": 0.21, "RPBE": 0.27}, "vacancy's_formation_energy_with_no_guest_eV": {"r²SCAN": 1.76, "PBEsol": 1.9, "RPBE": 1.63}, "in_r²SCAN": {"with_no_vacancy": {"distance_from_the_site_Å": 0.1, "neighbours": {"Ir": {"count": 5, "shortest_Å": 2.62, "mean_Å": 2.71}, "Ta": {"count": 6, "shortest_Å": 2.68, "mean_Å": 2.91}}, "charge_e": -0.44, "volume_Å³": 15.6, "moment_μB": 0.0}, "at_the_start": {"neighbours": {"Ir": {"count": 7, "shortest_Å": 2.71, "mean_Å": 2.97}, "Ta": {"count": 4, "shortest_Å": 2.83, "mean_Å": 2.99}}, "charge_e": -0.06, "volume_Å³": 17.6, "moment_μB": 0.0, "atoms_near": "Ir 1.77 2.05 -0.14; Ta -0.62 -2.63 -0.84; Ir -0.75 2.69 0.58; Ir -2.67 -1.14 0.09; Ir 1.75 -2.30 0.51; Ta -0.87 -2.03 1.98; Ta -2.09 0.62 2.06; Ir 0.05 2.22 -2.08; Ir -2.65 1.39 -0.93; Ta 3.12 -0.01 0.56; Ir -1.04 -1.09 -2.84"}}}, {"hop": 2, "cell": 1, "between_sites_of": "Ta", "no_barrier": "The guest hardly rests at its start, as its path rises by under 0.05 eV, on the band or in the single points.", "no_binding": "The pair falls from its start with hardly any barrier, so that is no resting place.", "substitution_energy_eV": {"r²SCAN": 2.06, "PBEsol": 1.75, "RPBE": 1.95}, "barrier_of_the_host's_own_atom_eV": {"r²SCAN": 0.8, "PBEsol": 0.68, "RPBE": 0.75}, "vacancy's_formation_energy_with_no_guest_eV": {"r²SCAN": 2.48, "PBEsol": 2.58, "RPBE": 2.29}, "in_r²SCAN": {"with_no_vacancy": {"distance_from_the_site_Å": 0.1, "neighbours": {"Ir": {"count": 4, "shortest_Å": 2.69, "mean_Å": 2.78}, "Ta": {"count": 8, "shortest_Å": 2.73, "mean_Å": 2.9}}, "charge_e": -0.59, "volume_Å³": 16.2, "moment_μB": 0.0}, "at_the_start": {"neighbours": {"Ir": {"count": 4, "shortest_Å": 2.73, "mean_Å": 2.81}, "Ta": {"count": 8, "shortest_Å": 2.77, "mean_Å": 3.11}}, "charge_e": -0.27, "volume_Å³": 18.1, "moment_μB": 0.0, "atoms_near": "Ir 2.30 -0.46 -1.40; Ir -0.31 -0.84 2.60; Ta -1.68 1.90 -1.11; Ir -0.29 -0.27 -2.78; Ta 2.06 -1.47 1.33; Ta -2.66 0.07 1.17; Ir -1.07 1.95 1.94; Ta 0.78 2.97 0.58; Ta 2.85 1.31 0.43; Ta 1.17 2.11 -2.13; Ta -2.75 -1.02 -1.71; Ta 1.51 1.12 2.92"}}}, {"hop": 3, "cell": 2, "between_sites_of": "Ir", "barrier_eV": {"r²SCAN": 0.94, "PBEsol": 1.06, "RPBE": 0.79}, "end_over_start_eV": {"r²SCAN": -0.16, "PBEsol": -0.06, "RPBE": -0.18}, "substitution_energy_eV": {"r²SCAN": 2.09, "PBEsol": 1.81, "RPBE": 1.98}, "binding_to_the_vacancy_eV": {"r²SCAN": -0.06, "PBEsol": -0.08, "RPBE": -0.04}, "activation_over_the_host's_own_atom_eV": {"r²SCAN": -0.32, "PBEsol": -0.3, "RPBE": -0.36}, "barrier_of_the_host's_own_atom_eV": {"r²SCAN": 1.31, "PBEsol": 1.44, "RPBE": 1.19}, "vacancy's_formation_energy_with_no_guest_eV": {"r²SCAN": 3.1, "PBEsol": 3.02, "RPBE": 2.92}, "log10_of_the_hop's_rate_per_s": {"100 °C": {"r²SCAN": 0.2, "PBEsol": -1.4, "RPBE": 2.2, "spread": 3.6}, "400 °C": {"r²SCAN": 6.1, "PBEsol": 5.2, "RPBE": 7.2, "spread": 2.0}}, "in_r²SCAN": {"with_no_vacancy": {"distance_from_the_site_Å": 0.1, "neighbours": {"Ir": {"count": 6, "shortest_Å": 2.66, "mean_Å": 2.81}, "Ta": {"count": 6, "shortest_Å": 2.75, "mean_Å": 2.84}}, "charge_e": -0.43, "volume_Å³": 15.4, "moment_μB": 0.0}, "at_the_start": {"neighbours": {"Ir": {"count": 5, "shortest_Å": 2.72, "mean_Å": 2.92}, "Ta": {"count": 6, "shortest_Å": 2.73, "mean_Å": 2.83}}, "charge_e": -0.63, "volume_Å³": 18.0, "moment_μB": 0.0, "atoms_near": "Ir 1.15 2.33 0.80; Ir -1.97 -1.80 0.54; Ta 1.05 1.72 -1.84; Ta 2.53 -0.67 0.81; Ta -1.32 -0.81 -2.33; Ta -2.74 0.62 0.13; Ta 0.60 -2.80 -0.28; Ir -0.04 -1.78 2.27; Ta 0.76 0.57 2.86; Ir -1.21 2.72 -0.53; Ir -1.31 2.06 2.18"}, "at_the_top": {"neighbours": {"Ir": {"count": 1, "shortest_Å": 3.05, "mean_Å": 3.05}, "Ta": {"count": 8, "shortest_Å": 2.65, "mean_Å": 3.01}}, "charge_e": -0.64, "volume_Å³": 19.8, "moment_μB": 0.0, "atoms_near": "Ta 0.09 2.49 -0.93; Ta 1.78 -0.42 2.00; Ta -0.13 -2.60 0.87; Ta -2.33 -0.52 -1.35; Ta 2.26 -1.03 -1.70; Ir 0.24 2.49 1.74; Ta -0.09 0.24 -3.26; Ir -2.65 -1.34 1.50; Ta 2.74 1.92 0.71; Ir 2.01 1.62 -2.34; Ta -0.12 -2.84 -2.04"}, "moving_most_across_the_top": "the guest", "at_the_end": {"neighbours": {"Ir": {"count": 1, "shortest_Å": 2.83, "mean_Å": 2.83}, "Ta": {"count": 9, "shortest_Å": 2.66, "mean_Å": 2.9}}, "charge_e": -1.09, "volume_Å³": 20.3, "moment_μB": 0.0}, "jump_Å": 2.39, "neighbours_left_behind": 7, "other_atoms_that_moved_over_1_Å": [], "band": [[0.0, 0.0], [0.0, 0.03], [0.0, -0.01], [0.1, 0.01], [0.2, 0.22], [0.8, 0.65], [1.4, 0.88], [2.0, 0.6], [2.2, 0.23], [2.3, -0.07], [2.4, -0.12]], "band's_warnings": ["neb_end_point"], "moved_with_spin": false, "rise_in_the_cell's_pressure_from_start_to_top_GPa": 0.78, "estimated_change_at_a_relaxed_volume_eV": {"barrier": 0.01}}}, {"hop": 4, "cell": 3, "between_sites_of": "Ir", "barrier_eV": {"r²SCAN": 0.48, "PBEsol": 0.53, "RPBE": 0.43}, "end_over_start_eV": {"r²SCAN": 0.36, "PBEsol": 0.38, "RPBE": 0.33}, "substitution_energy_eV": {"r²SCAN": 1.93, "PBEsol": 1.67, "RPBE": 1.85}, "binding_to_the_vacancy_eV": {"r²SCAN": 0.08, "PBEsol": 0.1, "RPBE": 0.09}, "activation_over_the_host's_own_atom_eV": {"r²SCAN": -0.41, "PBEsol": -0.41, "RPBE": -0.43}, "barrier_of_the_host's_own_atom_eV": {"r²SCAN": 0.81, "PBEsol": 0.84, "RPBE": 0.77}, "vacancy's_formation_energy_with_no_guest_eV": {"r²SCAN": 2.31, "PBEsol": 2.32, "RPBE": 2.15}, "log10_of_the_hop's_rate_per_s": {"100 °C": {"r²SCAN": 6.4, "PBEsol": 5.8, "RPBE": 7.1, "spread": 1.3}, "400 °C": {"r²SCAN": 9.5, "PBEsol": 9.2, "RPBE": 9.9, "spread": 0.7}}, "in_r²SCAN": {"with_no_vacancy": {"distance_from_the_site_Å": 0.2, "neighbours": {"Ir": {"count": 4, "shortest_Å": 2.66, "mean_Å": 2.81}, "Ta": {"count": 7, "shortest_Å": 2.73, "mean_Å": 2.92}}, "charge_e": -0.53, "volume_Å³": 16.8, "moment_μB": 0.0}, "at_the_start": {"neighbours": {"Ir": {"count": 3, "shortest_Å": 2.68, "mean_Å": 2.79}, "Ta": {"count": 9, "shortest_Å": 2.7, "mean_Å": 3.07}}, "charge_e": -0.54, "volume_Å³": 18.0, "moment_μB": 0.0, "atoms_near": "Ir -0.28 -0.54 2.61; Ir -1.16 -1.24 -2.09; Ta 1.77 1.05 1.75; Ta 0.38 0.96 -2.50; Ta -0.58 -2.67 0.51; Ta -2.21 1.40 -1.17; Ta -1.10 1.96 1.81; Ir 2.15 1.97 -0.73; Ta 3.09 -0.70 -0.25; Ta 0.01 3.38 -0.40; Ta -3.25 0.25 1.41; Ta 1.96 -2.25 2.00"}, "at_the_top": {"neighbours": {"Ir": {"count": 4, "shortest_Å": 2.68, "mean_Å": 3.01}, "Ta": {"count": 8, "shortest_Å": 2.63, "mean_Å": 3.08}}, "charge_e": -0.44, "volume_Å³": 18.5, "moment_μB": 0.0, "atoms_near": "Ta 2.59 0.26 0.36; Ir -2.07 -0.26 -1.68; Ta -1.62 -1.83 1.11; Ta -0.47 1.91 -2.06; Ta 1.12 -1.39 2.40; Ta 0.82 2.02 2.06; Ir 1.99 0.90 -2.17; Ir -1.14 0.38 2.88; Ir 1.34 2.85 -0.36; Ta 1.70 -1.89 -2.28; Ta 0.83 -3.41 0.02; Ta -1.10 -2.74 -2.01"}, "moving_most_across_the_top": "the guest", "at_the_end": {"neighbours": {"Ir": {"count": 2, "shortest_Å": 2.68, "mean_Å": 2.79}, "Ta": {"count": 8, "shortest_Å": 2.62, "mean_Å": 2.97}}, "charge_e": -0.52, "volume_Å³": 18.3, "moment_μB": 0.0}, "jump_Å": 1.87, "neighbours_left_behind": 6, "other_atoms_that_moved_over_1_Å": [], "band": [[0.0, 0.0], [0.1, 0.02], [0.4, 0.16], [0.9, 0.38], [1.3, 0.47], [1.7, 0.41], [1.9, 0.39]], "moved_with_spin": false, "rise_in_the_cell's_pressure_from_start_to_top_GPa": 0.21, "estimated_change_at_a_relaxed_volume_eV": {"barrier": 0.01}}}], "run_times": ["r²SCAN relaxations and elastic bands in our DFT code, for a hop into a vacancy, 3 runs (99 atoms): 33 to 50 s each on one H200.", "searches for lower electronic states, and single points in r²SCAN, PBEsol and RPBE, in our DFT code, 6 runs (99 to 100 atoms): 58 to 162 s each on one H200.", "a search for paths on the learned potential PET-MAD-S 1.6, 4 runs (99 atoms): 179 to 784 s each on 4 vCPUs (AMD EPYC).", "r²SCAN relaxations and elastic bands in our DFT code, for a hop into a vacancy, 5 runs (99 atoms): 20 to 67 s each on one H100.", "searches for lower electronic states, and single points in r²SCAN, PBEsol and RPBE, in our DFT code, 9 runs (99 to 100 atoms): 60 to 203 s each on one H100.", "r²SCAN relaxations in our DFT code, of a guest on the host's site, 4 runs (100 atoms): 293 to 695 s each on 8 vCPUs (AMD EPYC, Intel Xeon).", "r²SCAN relaxation of an element's crystal in our DFT code, 3 runs (1 atoms): 9 to 21 s each on 8 vCPUs (AMD EPYC).", "PBEsol relaxation of an element's crystal in our DFT code, 3 runs (1 atoms): 7 to 16 s each on 8 vCPUs (AMD EPYC).", "RPBE relaxation of an element's crystal in our DFT code, 3 runs (1 atoms): 7 to 29 s each on 8 vCPUs (AMD EPYC, Intel Xeon)."]}